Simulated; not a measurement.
{"formula": "NiCu2Au8", "space_group": "C2/m", "property": "relaxed structure and formation energy", "method": {"name": "r²SCAN", "program": "our DFT code", "known_error": "On magnetic metals in our tests, it missed measured formation enthalpies by 0.08 eV per atom and volumes by 2% on average. Its competing phases and elements may have used any of our builds. Put on one zero, their energies agreed within 0.13 meV per atom in nine of ten, but about one magnetic run in fifty ended in another state."}, "notes": ["A learned potential took the relaxation's first steps, and DFT finished it. No distortion of lower symmetry was looked for, except any that an order of spins or orbitals brings, so the crystal may be unstable against one.", "The values with spin–orbit coupling rest on a further run, with no atom moved and the spins started along c. All the others leave it out. In our tests on six compounds, our DFT code and VASP differed by 0.01 eV per atom on average in the coupling's effect on the formation energy.", "The hull is built from a list of measured and predicted phases of these elements, in the same method. Most of those were relaxed by a learned potential and then loosely by DFT, which in a few left the potential's cell as it was.", "In our tests the cohesive energies of 22 transition metals missed by 0.4 eV per atom on average, and a compound carries its elements' errors in proportion.", "The states at the Fermi level are averaged over about 0.1 eV.", "A label such as Au1 counts that element's sites, in the structure's order.", "The formation energy is relative to ferromagnetic fcc Ni, fcc Cu and fcc Au.", "Our list of phases has no other structure of this formula, so none was compared."], "caution": "Some of these results are doubtful; see the notes after them.", "structure": {"cell": {"a": 14.101, "b": 4.087, "c": 6.364, "beta": 107.68}, "sites": [["Ni", "2a", 0, 0, 0], ["Cu", "4i", 0.2756, 0, 0.3614], ["Au", "4i", 0.0991, 0, 0.4536], ["Au", "4i", 0.1785, 0, 0.9191], ["Au", "4i", 0.3567, 0, 0.8019], ["Au", "4i", 0.4558, 0, 0.2652]], "relaxed_in": "r²SCAN", "before_relaxation": {"source": "a calculated one from the Alexandria database", "space_group": "C2/m", "cell": {"a": 14.339, "b": 4.107, "c": 6.434, "beta": 107.14}, "sites": [["Ni", "2a", 0, 0, 0], ["Cu", "4i", 0.275, 0, 0.3622], ["Au", "4i", 0.0985, 0, 0.4548], ["Au", "4i", 0.179, 0, 0.9184], ["Au", "4i", 0.3578, 0, 0.8032], ["Au", "4i", 0.4556, 0, 0.2649]]}}, "values": {"formation_energy_eV_per_atom": 0.019, "energy_above_hull_meV_per_atom": 44, "cohesive_energy_eV_per_atom": 3.6, "band_gap_eV": 0.0, "states_at_fermi_level_per_eV_per_atom": 0.37, "unenhanced_sommerfeld_coefficient_mJ_per_K2_per_mol_of_atoms": 0.86, "density_g_per_cm3": 16.74, "volume_Å3_per_atom": 15.88, "magnetic_order": "antiferromagnetic", "kind_of_order_is_decided_in_this_method": false, "net_moment_μB_per_formula_unit": 0.0, "formation_energy_with_spin_orbit_eV_per_atom": 0.008, "band_gap_with_spin_orbit_eV": 0.0, "states_at_fermi_level_with_spin_orbit_per_eV_per_atom": 0.37, "dimensions_of_bonding": 3, "is_polar": false, "nearest_neighbours_Å": {"Cu–Au": 2.69, "Ni–Au": 2.72}, "neighbours": {"Ni": "12 Au at 2.72 to 2.88 Å [cuboctahedron]", "Cu": "10 Au at 2.69 to 2.91 Å and 2 Cu at 2.93 Å [cuboctahedron]", "Au1": "3 Cu at 2.72 Å, 8 Au at 2.80 to 3.03 Å and 1 Ni at 2.80 Å [cuboctahedron]", "Au2": "1 Ni at 2.72 Å, 3 Cu (1 at 2.73 and 2 at 2.91 Å) and 8 Au at 2.79 to 2.85 Å [cuboctahedron]", "Au3": "3 Cu (1 at 2.69 and 2 at 2.75 Å), 7 Au (3 at 2.80, 1 at 2.83 and 3 at 2.85 Å) and 2 Ni at 2.88 Å [cuboctahedron]", "Au4": "1 Cu at 2.79 Å, 9 Au at 2.79 to 2.97 Å and 2 Ni at 2.84 Å [cuboctahedron]"}, "shortest_distances_of_other_pairs_Å": {"Ni–Cu": 3.87}, "lowest_mixture_of_other_formulas": [{"formula": "CuAu2", "space_group": "I4/mmm", "share_of_atoms": 0.545, "formation_energy_eV_per_atom": -0.046, "structure_is_from": "Alexandria"}, {"formula": "Au", "share_of_atoms": 0.364}, {"formula": "Ni", "share_of_atoms": 0.091}], "energy_above_that_mixture_meV_per_atom": 44}, "notes_on_the_results": {"notes": ["The magnetic order is undecided, since the lowest states are too close to rank with confidence. Only some starts reach its moments, and DFT often gives such a metal moments that the real one lacks, so this one's may not be real."]}, "run_times": {"relaxation_and_ground_state": ["The learned potential PET-OMat, first guess at the structure, which DFT may not use (11 atoms): 11 s on 4 vCPUs (AMD EPYC).", "Our DFT code, r²SCAN single point, 6 runs (11 atoms): from 29 s (192 k-points, light settings) to 57 s (72 k-points, spin-polarised) on 4 vCPUs (Intel Xeon), summing to 3.9 min.", "Our DFT code, r²SCAN single point, 12 runs: from 10 s (11 atoms, 200 k-points, spin-polarised, light settings) to 2.0 min (22 atoms, 288 k-points, spin-polarised) on 16 vCPUs, summing to 8.1 min.", "Our DFT code, r²SCAN relaxation, 5 runs: from 15 s (11 atoms, 243 k-points, 6 steps) to 2.2 min (22 atoms, 288 k-points, spin-polarised, 4 steps) on 16 vCPUs, summing to 5.3 min.", "Our DFT code, r²SCAN single point with band energies, 2 runs (22 atoms, 288 k-points, spin-polarised): 2.5 min (bands at 186 k-points) and 3.0 min (bands at 187 k-points) on 16 vCPUs.", "Our DFT code, r²SCAN single point with density of states (22 atoms, 4×4×4 k-mesh, 8×8×8 k-mesh for the density of states, spin-polarised): 1.7 min on 16 vCPUs (AMD EPYC).", "Our DFT code, r²SCAN+SOC single point with density of states (22 atoms, 4×4×4 k-mesh, 8×8×8 k-mesh for the density of states): 4.9 min on 16 vCPUs (AMD EPYC).", "Together these used 7.1 vCPU-hours."]}}